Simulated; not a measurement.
{"formula": "NH4V(NH3)O(PO4)", "space_group": "P2_1", "property": "band gap and magnetic moments under pressure", "method": {"name": "r²SCAN+U+rVV10 (U = 1 eV on V), from cells of slightly less and more volume with the shape and atoms relaxed, at 0 K", "program": "dft", "known_error": "In our tests of r²SCAN on nine mostly stiff crystals without moments, the gap's dE/d ln V was on average 1.0 eV from the measured one and its dE/dP 7 meV per GPa, though a soft crystal's error per GPa can be many times that, and those tests say nothing of a magnet's slopes."}, "notes": ["Its molecules, chains or layers are only weakly bound to one another, so the modulus, and any slope per GPa, is rough.", "The remaining notes are on the crystal's structure and ground state.", "r²SCAN+U+rVV10 can choose the wrong magnetic order, or give one to a crystal that really has none.", "A U can give moments to a compound with one d electron that really has none, as it does the metal SrVO₃, and VO₂, whose ions really pair."], "caution": "Some of these results are doubtful; see the notes after them.", "values": {"gap_slope_with_pressure_meV_per_GPa": 16.3, "gap_slope_with_log_volume_eV": -0.74, "least_direct_gap_slope_with_log_volume_eV": -0.6, "log_moment_slope_with_log_volume": 0.05, "hydrostatic_bulk_modulus_GPa": 45.7}, "structure": {"cell": {"a": 6.727, "b": 4.869, "c": 8.317, "beta": 90.19}, "sites": [["V", "2a", 0.1472, 0, 0.3364], ["P", "2a", 0.1293, 0.0453, 0.7242], ["O", "2a", 0.0323, 0.7182, 0.1894], ["O", "2a", 0.0782, 0.7394, 0.7258], ["O", "2a", 0.1214, 0.1679, 0.5499], ["O", "2a", 0.3282, 0.1426, 0.245], ["O", "2a", 0.3334, 0.0849, 0.7991], ["N", "2a", 0.3333, 0.5652, 0.9837], ["N", "2a", 0.3351, 0.6898, 0.4396], ["H", "2a", 0.2052, 0.5927, 0.0502], ["H", "2a", 0.2608, 0.5191, 0.4774], ["H", "2a", 0.3479, 0.7272, 0.9057], ["H", "2a", 0.3243, 0.3865, 0.9163], ["H", "2a", 0.437, 0.6328, 0.3546], ["H", "2a", 0.4134, 0.7566, 0.5371], ["H", "2a", 0.4522, 0.5568, 0.0611]], "relaxed_in": "r²SCAN+U+rVV10 (U = 1 eV on V)", "starting_structure": "a measured one from the Crystallography Open Database"}, "ground_state": {"method": "r²SCAN+U+rVV10", "program": "dft", "energy_above_hull_meV_per_atom": 0, "band_gap_eV": 2.54, "magnetic_order": "ferromagnetic", "kind_of_order_is_decided_in_this_method": false}, "notes_on_the_results": {"notes": ["With 2% less and more volume (steps of 0.02 in ln V), and the shape and atoms relaxed, in the same magnetic order, the pressure changes by +0.97 and −0.85 GPa, which is a bulk modulus of 45.7 GPa. Each 1% of volume changes a by 0.30%, b by 0.24% and c by 0.46%, and the angles too.", "The r²SCAN+U+rVV10 gap changes by +15 meV when squeezed and by −15 meV when stretched, so dE/d ln V is −0.74 eV and dE/dP is 16.3 meV per GPa.", "The least direct gap changes by +12 meV when squeezed and by −12 meV when stretched, so its dE/d ln V is −0.60 eV and its dE/dP is 13.2 meV per GPa.", "The integral of the spin density's size, which is 0.08 μB per atom, changes by −0.12% when squeezed and by +0.10% when stretched, so d ln m/d ln V is 0.05. The net moment doesn't change.", "A slope of under 1 eV in the volume is within the method's error, so even its sign is unsure.", "The remaining notes are on the crystal's structure and ground state.", "The magnetic order is undecided, since the lowest states are too close to rank with confidence."]}, "run_times": {"this_property": ["r²SCAN+U+rVV10 relaxation in a fixed cell, 9 runs (32 atoms, 144 k-points, spin-polarised): from 40 s (1 step) to 3.2 min (6 steps) on 16 vCPUs (AMD EPYC), summing to 13 min.", "r²SCAN+U+rVV10 single point with band energies, 3 runs (32 atoms, 144 k-points, spin-polarised): from 41 s (bands at 64 k-points) to 45 s (bands at 63 k-points) on 16 vCPUs (AMD EPYC), summing to 2.1 min.", "Together these used 4.1 vCPU-hours."]}}